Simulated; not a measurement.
{"formula": "Y2GeCl8", "space_group": "C2/m", "property": "orbital make-up of the electronic states", "method": {"name": "r²SCAN+rVV10, with Löwdin's projections of the states", "program": "our DFT code", "known_error": "In our tests on 61 crystals, our DFT code and VASP agreed within 0.05 eV on a centre and 1 point on a share nine times in ten, but another choice of orbitals often changes a share by 10 to 60% of itself, and typically moves a centre by 0.1 eV, or by 0.3 for an early metal's d and 0.7 for a metal's p."}, "notes": ["Our DFT code projects the states on free atoms' orbitals, made orthogonal by Löwdin's method, and our own script averages over energy, so counts and shares are approximate.", "A shell's centre is the mean energy of the middle 80% of its filled states, over all its element's atoms, and its marks are the means around their 10% and 90% points. Its count includes its share of the bonds, so a formally empty shell has one too.", "Energies are from the valence-band top, and states are counted down to −17 eV. A shell may have gaps between its marks, so its centre is a mean and needn't be a level. Weight in a distant band can pull a mark far out, and the centre too.", "The shares of the highest filled and the lowest empty state are means over any states that are degenerate with them. Those within 0.3 eV can differ, since a flatter band nearby can outweigh that state.", "The rest of the states lies in shells that aren't named, such as most elements' outer s, or in no orbital, as between the atoms. Most metals' empty p shells aren't projected on, so their neighbours' counts and shares take in part of that weight.", "The d shell of Y is wide enough to take in part of the neighbours' states, so its weight in the filled states can be too high.", "The remaining notes are on the crystal's structure and ground state.", "The gap of a halide in r²SCAN+rVV10 is typically 25 to 35% too narrow, by our tests."], "values": {"filled_shells": {"Y 4d": {"electrons_per_atom": 1.6, "centre_eV": null, "lower_mark_eV": null, "upper_mark_eV": -2.1}, "Ge 4s": {"electrons_per_atom": 2.0, "centre_eV": -5.53, "lower_mark_eV": -8.9, "upper_mark_eV": -0.1}, "Ge 4p": {"electrons_per_atom": 1.5, "centre_eV": null, "lower_mark_eV": null, "upper_mark_eV": -2.3}, "Cl 3p": {"electrons_per_atom": 5.4, "centre_eV": -2.75, "lower_mark_eV": -4.3, "upper_mark_eV": -1.4}}, "shares_within_0.3_eV_of_the_valence_band_top_percent": {"Cl 3p": 71, "Ge 4s": 26, "Y 4d": 1, "the rest": 2}, "shares_within_0.3_eV_of_the_conduction_band_bottom_percent": {"Y 4d": 61, "Ge 4p": 20, "Cl 3p": 11, "the rest": 9}, "shares_of_the_highest_filled_state_percent": {"Cl 3p": 71, "Ge 4s": 27, "the rest": 1}, "shares_of_the_lowest_empty_state_percent": {"Y 4d": 55, "Ge 4p": 26, "Cl 3p": 9, "the rest": 10}}, "structure": {"cell": {"a": 20.082, "b": 3.813, "c": 7.152, "beta": 93.08}, "sites": [["Y", "4i", 0.3414, 0, 0.6695], ["Ge", "2a", 0, 0, 0], ["Cl", "4i", 0.111, 0, 0.5399], ["Cl", "4i", 0.1341, 0, 0.0448], ["Cl", "4i", 0.2596, 0, 0.3148], ["Cl", "4i", 0.4832, 0, 0.747]], "relaxed_in": "r²SCAN+rVV10", "starting_structure": "a calculated one from the Alexandria database"}, "ground_state": {"method": "r²SCAN+rVV10", "program": "our DFT code", "energy_above_hull_meV_per_atom": 47, "magnetic_order": "none"}, "notes_on_the_results": {"notes": ["Part of Y 4d lies far down, among the s bands, which pull its lower mark down to −14.8 eV, and can pull its centre too, which comes out at −4.78 eV, so neither is given as a value.", "Part of Ge 4p lies far down, among the s bands, which pull its lower mark down to −15.0 eV, and can pull its centre too, which comes out at −5.19 eV, so neither is given as a value."]}, "run_times": {"this_property": ["Our DFT code, r²SCAN+rVV10 single point with density of states (11 atoms, 196 k-points, 1,800-point k-mesh for the density of states): 72 s on 16 vCPUs (Intel Xeon)."]}}